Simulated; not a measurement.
{"formula": "ScTa4C4", "space_group": "I4/m", "property": "surface energy and work function", "of": {"face": "(1 0 1)", "termination": "Ta, with C at 0.30 Å and Ta at 0.76 Å beneath it as cut"}, "method": {"name": "r²SCAN on a slab", "program": "dft", "known_error": "In our r²SCAN tests, work functions were 0.2 eV too low on average and up to 0.7 (37 faces of 16 crystals), and five elements' mean surface energies within 21% of measurement; compounds' are untested."}, "notes": ["The surface stress is rough: in our test on one face of a metal, it went from 0.8 to 1.9 N/m with the mesh and the thickness.", "The cut breaks 30.0 Ta–Ta (3.08 to 3.42 Å), 20.0 Ta–C (2.21 to 2.31 Å) and 13.3 Sc–Ta (3.27 Å) bonds per nm², for the two new faces together.", "The slab is bare and stoichiometric. A learned potential (PET-OMat) chose its cut and starting positions, from which r²SCAN relaxed it. A reconstruction may have been missed, and no other thickness was tried.", "The values leave out spin–orbit coupling."], "structure": {"cell": {"a": 7.144, "c": 4.418}, "sites": [["Sc", "2a", 0, 0, 0], ["Ta", "8h", 0.1822, 0.3841, 0], ["C", "8h", 0.0998, 0.6968, 0]], "relaxed_in": "r²SCAN", "starting_structure": "a calculated one from the Alexandria database", "slab": {"atoms": 27, "thickness_A": 11.3, "surface_cell": {"a": 5.51, "b": 5.51, "gamma": 80.8}}}, "values": {"surface_energy_J_per_m2": 3.13, "work_function_eV": 3.7, "tensile_surface_stress_averaged_over_directions_N_per_m": 0.3, "outer_atoms_move_out_from_slab_middle_A": {"Ta": -0.18}}, "ground_state": {"method": "r²SCAN", "program": "dft", "energy_above_hull_meV_per_atom": 0, "magnetic_order": "none"}, "run_times": {"this_property": ["The learned potential PET-OMat, first guess at the structure, which DFT may not use (9 atoms): 13 s on 4 vCPUs (AMD EPYC).", "The learned potential PET-OMat, screening and relaxations of candidate slabs, 4 runs (at most 112 atoms): from 24 s (1 face) to 3.9 min (14 faces) on 16 vCPUs (AMD EPYC), summing to 5.8 min.", "r²SCAN relaxation in a fixed cell, 2 runs (cell with vacuum, 6 steps): 55 s (27 atoms, 81 k-points) and 66 s (45 atoms, 36 k-points) on 16 vCPUs.", "r²SCAN single point, 2 runs (cell with vacuum): 48 s (45 atoms, 65 k-points) and 66 s (27 atoms, 169 k-points) on 16 vCPUs (AMD EPYC).", "r²SCAN single point, 2 runs (9 atoms): 50 s (13×13×13 k-mesh) and 70 s (1,885 k-points) on 4 vCPUs (Intel Xeon).", "r²SCAN relaxation in a fixed cell, 2 runs (cell with vacuum): 27 s (27 atoms, 49 k-points, 5 steps) and 1.8 min (54 atoms, 36 k-points, 6 steps) on 16 vCPUs (Intel Xeon).", "r²SCAN single point, 4 runs: from 37 s (9 atoms, 1,800 k-points) to 2.0 min (54 atoms, 78 k-points, cell with vacuum) on 16 vCPUs (Intel Xeon), summing to 4.6 min.", "Together these used 4.6 vCPU-hours.", "These runs were for 4 cuts of its faces together."]}}